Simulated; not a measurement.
{"material": "amorphous Si₀.₉Al₀.₁O₁.₄₂N₀.₃₅ on 4H-SiC", "family": "amorphous insulators on GaN and silicon carbide", "design": {"channel": "4H-SiC", "host": "Si", "guest": "Al", "share": 0.1, "nitrogen": 0.2}, "what": "one cell of amorphous Si₀.₉Al₀.₁O₁.₄₂N₀.₃₅", "formula": "Al4N16O60Si39", "method": "Quenched from the melt with the learned potential PET-MAD, which also gave the vibrations, and relaxed with its cell in r²SCAN (our DFT code). The gap with vibrations is from one snapshot, so its difference from the gap at rest is noisy. A gap is at Γ. It passes over one filled level for every 20 anions, and up to as many empty ones that are spread over fewer than ten atoms. The optical permittivity is from r²SCAN in VASP.", "check_against_measurements": {"summary": "Barriers for holes were compared with 18 photoemission values from three groups, mostly of simple oxides on GaN. A change of insulator within one group's values was 0.63 eV off, against 1.03 eV for predicting no change, but among the metal oxides alone it was hardly better than predicting no change. Barriers for electrons failed the same check (1.6 eV off, no better than no change), and oxynitrides, the interface's own dipole and the other properties are unchecked.", "properties": {"barrier for holes": {"bar": "missed, with an error in a change of 0.63 eV, where 0.5 was allowed and predicting no change gives 1.03", "least_change_taken_as_resolved": "0.65 eV"}}, "failed": {"barrier for electrons": "an error in a change of 1.63 eV, against a bar of 0.50 and 1.60 for predicting no change"}}, "known_limit": "Against 12 measured cases on GaN and SiC, ten of this method's conduction edges were within about 0.8 eV, as often high as low. MgO's was about 3 eV too low, and that of an oxide of Al and Ti 1.5 eV too high. So a change in the barrier for electrons between insulators was no better than predicting none.", "caveats": ["By our own rule, a cell is partly crystallised if its cations' strongest Bragg peak is over half a perfect crystal's. Glassy ones have 0.15 to 0.4 of it, and some lie between.", "The hybrid's gaps of these glasses can miss those of real films by about 2 eV either way. Silica's is 9.9 eV against a measured 8.9 (Afanas'ev and Stesmans, 2000), and MgO's barriers on GaN are 2.3 eV for holes and 0.1 for electrons, against a measured 1.2 and 2.8 (Supardan and colleagues, 2019)."], "quench_ps": 13.8, "partly_crystallised": false, "density_g_cm3": 2.417, "optical_permittivity_zz": 2.494, "gap_ev": {"r2scan": 3.672, "hse06": 4.61, "dielectric_dependent_pbe0": 6.766, "dielectric_dependent_pbe0_with_vibrations": 6.512}, "cations": {"Al": {"anions_around": 4.5, "median_bond_angstrom": 1.874}, "Si": {"anions_around": 4.0, "median_bond_angstrom": 1.639}}, "largest_force_left_ev_angstrom": 0.016, "structure_from_learned_potential": {"lattice_angstrom": [[11.812, 0.0, 0.0], [0.0, 11.812, 0.0], [0.0, 0.0, 11.812]], "sites_fractional": [["Si", 0.8209, 0.3486, 0.7355], ["N", 0.2274, 0.9017, 0.5571], ["Si", 0.6488, 0.5236, 0.2189], ["O", 0.3002, 0.3841, 0.8445], ["O", 0.551, 0.4449, 0.5531], ["N", 0.2393, 0.1803, 0.9583], ["O", 0.8937, 0.6399, 0.1535], ["Si", 0.4899, 0.5582, 0.5931], ["O", 0.1225, 0.677, 0.5022], ["Al", 0.9305, 0.8973, 0.371], ["N", 0.4217, 0.3722, 0.0732], ["O", 0.1564, 0.0853, 0.3592], ["N", 0.5233, 0.187, 0.1909], ["N", 0.6673, 0.8309, 0.7104], ["Si", 0.2656, 0.1757, 0.3903], ["N", 0.9014, 0.3045, 0.045], ["O", 0.5474, 0.4177, 0.2406], ["O", 0.8209, 0.8001, 0.3092], ["O", 0.8083, 0.0182, 0.6901], ["O", 0.2375, 0.1437, 0.5274], ["O", 0.6959, 0.406, 0.4067], ["O", 0.99, 0.673, 0.7412], ["O", 0.8036, 0.6551, 0.6194], ["O", 0.4993, 0.9629, 0.9716], ["O", 0.3021, 0.5259, 0.4293], ["Si", 0.405, 0.6912, 0.9497], ["Si", 0.9055, 0.5774, 0.0295], ["O", 0.9525, 0.019, 0.2929], ["Si", 0.3982, 0.917, 0.0603], ["Si", 0.6154, 0.2886, 0.898], ["Si", 0.7657, 0.9205, 0.7777], ["O", 0.9533, 0.6441, 0.3704], ["Si", 0.5338, 0.7793, 0.7388], ["O", 0.2558, 0.3103, 0.382], ["O", 0.6676, 0.7743, 0.4792], ["O", 0.2899, 0.1887, 0.1914], ["Si", 0.2892, 0.1725, 0.6558], ["Si", 0.3593, 0.6449, 0.3962], ["O", 0.0776, 0.8778, 0.4125], ["O", 0.3999, 0.5081, 0.6838], ["O", 0.5763, 0.6575, 0.6569], ["Si", 0.6141, 0.0376, 0.9669], ["Si", 0.6498, 0.3532, 0.5222], ["O", 0.0998, 0.1009, 0.1377], ["Si", 0.3139, 0.9227, 0.6707], ["O", 0.3545, 0.0544, 0.6817], ["N", 0.7176, 0.621, 0.3085], ["N", 0.4294, 0.7692, 0.0709], ["Si", 0.4022, 0.1092, 0.2226], ["O", 0.8794, 0.8521, 0.8081], ["Al", 0.0393, 0.2211, 0.6421], ["O", 0.3856, 0.1209, 0.3636], ["O", 0.6487, 0.0433, 0.3313], ["O", 0.0117, 0.07, 0.5801], ["Al", 0.1339, 0.0137, 0.4979], ["Si", 0.1856, 0.2639, 0.8631], ["Si", 0.5057, 0.7144, 0.179], ["Si", 0.4064, 0.4178, 0.9435], ["Si", 0.1932, 0.197, 0.0892], ["Si", 0.7027, 0.1468, 0.409], ["N", 0.0961, 0.4637, 0.3766], ["O", 0.7952, 0.5052, 0.9953], ["Si", 0.7866, 0.364, 0.9948], ["Si", 0.2152, 0.841, 0.8976], ["Si", 0.9686, 0.757, 0.8497], ["O", 0.0449, 0.2882, 0.5136], ["O", 0.2854, 0.4745, 0.2231], ["O", 0.6164, 0.2228, 0.4885], ["O", 0.5043, 0.7254, 0.858], ["N", 0.1729, 0.2155, 0.7261], ["O", 0.8735, 0.9102, 0.5056], ["O", 0.894, 0.3844, 0.3688], ["N", 0.4025, 0.9784, 0.1822], ["O", 0.8714, 0.4789, 0.7455], ["N", 0.5642, 0.5944, 0.1303], ["O", 0.5842, 0.1536, 0.8986], ["O", 0.0809, 0.8146, 0.902], ["O", 0.7341, 0.3525, 0.6273], ["O", 0.4522, 0.6479, 0.4975], ["Si", 0.8741, 0.029, 0.5708], ["N", 0.6477, 0.324, 0.038], ["Si", 0.0487, 0.1095, 0.262], ["Si", 0.6956, 0.7329, 0.6069], ["Si", 0.0191, 0.338, 0.3919], ["O", 0.2828, 0.7567, 0.39], ["O", 0.4206, 0.6419, 0.2725], ["O", 0.0269, 0.239, 0.2974], ["Si", 0.1787, 0.7983, 0.4701], ["O", 0.7578, 0.44, 0.2027], ["O", 0.2345, 0.8999, 0.7773], ["O", 0.02, 0.5043, 0.0323], ["O", 0.0791, 0.3444, 0.8923], ["O", 0.9085, 0.6852, 0.9465], ["O", 0.2741, 0.9154, 0.995], ["O", 0.4299, 0.8428, 0.678], ["O", 0.1279, 0.3192, 0.1058], ["O", 0.7056, 0.97, 0.8883], ["Si", 0.9129, 0.5836, 0.6711], ["Si", 0.2344, 0.4412, 0.3426], ["O", 0.3819, 0.2767, 0.655], ["N", 0.5045, 0.3692, 0.8435], ["Si", 0.6513, 0.1213, 0.2104], ["N", 0.7415, 0.217, 0.2843], ["Si", 0.6837, 0.7569, 0.3441], ["O", 0.8083, 0.1192, 0.4913], ["Si", 0.4022, 0.3802, 0.7416], ["Si", 0.0262, 0.3635, 0.0223], ["Si", 0.7777, 0.3532, 0.3079], ["Al", 0.4229, 0.4971, 0.1723], ["N", 0.7466, 0.3246, 0.8542], ["O", 0.9771, 0.5319, 0.5623], ["O", 0.6774, 0.0555, 0.0916], ["O", 0.2835, 0.7215, 0.8958], ["Si", 0.5389, 0.3157, 0.1311], ["O", 0.5817, 0.798, 0.2631], ["O", 0.9174, 0.257, 0.7107], ["Si", 0.855, 0.6581, 0.2789], ["Si", 0.0427, 0.5762, 0.4512], ["O", 0.3971, 0.5551, 0.9625]]}, "structure_after_r2scan": {"lattice_angstrom": [[11.811, -0.154, -0.134], [-0.154, 11.714, -0.086], [-0.134, -0.086, 11.857]], "sites_fractional": [["Si", 0.8163, 0.3474, 0.7352], ["N", 0.2296, 0.9048, 0.5595], ["Si", 0.6474, 0.5207, 0.2196], ["O", 0.3, 0.3836, 0.842], ["O", 0.5463, 0.4448, 0.5441], ["N", 0.2347, 0.1785, 0.957], ["O", 0.898, 0.6377, 0.1589], ["Si", 0.4881, 0.5581, 0.5873], ["O", 0.1279, 0.6761, 0.5067], ["Al", 0.9323, 0.8954, 0.373], ["N", 0.4197, 0.3713, 0.0701], ["O", 0.1564, 0.0839, 0.3579], ["N", 0.5221, 0.1856, 0.1872], ["N", 0.6702, 0.8322, 0.7088], ["Si", 0.2665, 0.1754, 0.3916], ["N", 0.9012, 0.3038, 0.0455], ["O", 0.5459, 0.4143, 0.2411], ["O", 0.8228, 0.7982, 0.3095], ["O", 0.8155, 0.0173, 0.6922], ["O", 0.2383, 0.1433, 0.5272], ["O", 0.6998, 0.4046, 0.4109], ["O", 0.9847, 0.6772, 0.7431], ["O", 0.8011, 0.6524, 0.6153], ["O", 0.4968, 0.9636, 0.9726], ["O", 0.3056, 0.5288, 0.4285], ["Si", 0.4079, 0.6932, 0.945], ["Si", 0.9106, 0.5774, 0.0337], ["O", 0.9521, 0.0155, 0.2929], ["Si", 0.4005, 0.9163, 0.0636], ["Si", 0.6132, 0.2898, 0.896], ["Si", 0.7677, 0.9234, 0.7804], ["O", 0.9546, 0.644, 0.3749], ["Si", 0.5362, 0.7802, 0.7371], ["O", 0.2553, 0.3101, 0.3833], ["O", 0.6685, 0.7739, 0.4784], ["O", 0.29, 0.1851, 0.1888], ["Si", 0.2879, 0.1745, 0.6568], ["Si", 0.3606, 0.6501, 0.3937], ["O", 0.0783, 0.8762, 0.4148], ["O", 0.4007, 0.5104, 0.6803], ["O", 0.5769, 0.6567, 0.6555], ["Si", 0.6119, 0.0399, 0.9644], ["Si", 0.6447, 0.3514, 0.5203], ["O", 0.0967, 0.0984, 0.1365], ["Si", 0.318, 0.9267, 0.6734], ["O", 0.3583, 0.0609, 0.6837], ["N", 0.718, 0.6186, 0.3103], ["N", 0.4333, 0.769, 0.0684], ["Si", 0.4011, 0.1082, 0.2236], ["O", 0.8769, 0.854, 0.8196], ["Al", 0.0361, 0.2231, 0.6416], ["O", 0.386, 0.1244, 0.3638], ["O", 0.6431, 0.0397, 0.3273], ["O", 0.0112, 0.0711, 0.5778], ["Al", 0.134, 0.0142, 0.4987], ["Si", 0.1837, 0.2636, 0.8629], ["Si", 0.5062, 0.7141, 0.1778], ["Si", 0.4076, 0.419, 0.942], ["Si", 0.1914, 0.1946, 0.0873], ["Si", 0.6991, 0.1435, 0.408], ["N", 0.098, 0.464, 0.3789], ["O", 0.7977, 0.505, 0.9976], ["Si", 0.7872, 0.3625, 0.9959], ["Si", 0.2191, 0.8435, 0.8964], ["Si", 0.9679, 0.7592, 0.8538], ["O", 0.0458, 0.2886, 0.514], ["O", 0.2853, 0.4702, 0.2244], ["O", 0.6114, 0.2192, 0.4831], ["O", 0.5079, 0.7265, 0.8554], ["N", 0.1716, 0.2158, 0.7248], ["O", 0.8735, 0.9067, 0.5054], ["O", 0.896, 0.3839, 0.3693], ["N", 0.4064, 0.9744, 0.188], ["O", 0.8684, 0.4793, 0.7444], ["N", 0.5605, 0.591, 0.134], ["O", 0.5778, 0.1541, 0.8959], ["O", 0.0846, 0.8187, 0.8992], ["O", 0.7221, 0.3495, 0.6315], ["O", 0.4557, 0.6533, 0.495], ["Si", 0.8736, 0.027, 0.5708], ["N", 0.6458, 0.3255, 0.0361], ["Si", 0.0484, 0.1073, 0.2605], ["Si", 0.6964, 0.7332, 0.6058], ["Si", 0.0199, 0.3367, 0.3925], ["O", 0.2821, 0.7595, 0.3898], ["O", 0.4182, 0.6464, 0.2705], ["O", 0.0272, 0.2376, 0.297], ["Si", 0.1811, 0.7991, 0.4719], ["O", 0.7555, 0.4376, 0.2053], ["O", 0.2416, 0.9068, 0.7805], ["O", 0.0241, 0.5047, 0.0347], ["O", 0.0786, 0.3433, 0.8931], ["O", 0.9162, 0.6865, 0.9534], ["O", 0.2745, 0.9145, 0.0008], ["O", 0.4321, 0.8456, 0.6795], ["O", 0.129, 0.3175, 0.1056], ["O", 0.7024, 0.9751, 0.8853], ["Si", 0.91, 0.5837, 0.6698], ["Si", 0.2345, 0.4409, 0.3434], ["O", 0.3801, 0.2811, 0.6516], ["N", 0.5041, 0.3722, 0.8426], ["Si", 0.6481, 0.1196, 0.2092], ["N", 0.7405, 0.2145, 0.2865], ["Si", 0.6863, 0.7555, 0.3445], ["O", 0.8024, 0.1144, 0.4935], ["Si", 0.4014, 0.384, 0.7406], ["Si", 0.0266, 0.3621, 0.0228], ["Si", 0.7769, 0.3527, 0.3102], ["Al", 0.4215, 0.4938, 0.1741], ["N", 0.7454, 0.3229, 0.8545], ["O", 0.9769, 0.5321, 0.5643], ["O", 0.6767, 0.0582, 0.0893], ["O", 0.287, 0.7245, 0.8895], ["Si", 0.537, 0.3146, 0.1273], ["O", 0.5872, 0.7979, 0.2614], ["O", 0.9133, 0.2593, 0.7054], ["Si", 0.8558, 0.6548, 0.2822], ["Si", 0.0438, 0.5751, 0.4547], ["O", 0.3985, 0.5565, 0.9561]]}, "run_times": ["r²SCAN and HSE06 on the channel's crystal in our DFT code (8 atoms): 8 s on 16 vCPUs (Intel Xeon).", "melt, quench and vibrations of the glass with PET-MAD, 6 runs (119 atoms): 1,418 to 2,712 s each on 4 vCPUs (AMD EPYC, Intel Xeon).", "r²SCAN relaxation of the glass in our DFT code, 6 runs (119 atoms): 96 to 355 s each on 16 vCPUs (AMD EPYC, Intel Xeon).", "levels of the glass in our DFT code, once with HSE06 and twice with dielectric-dependent PBE0, 6 runs (119 atoms): 161 to 348 s each on 16 vCPUs (AMD EPYC, Intel Xeon).", "melt and quench of the insulator on the channel with PET-MAD, 10 runs (290 atoms): 1,422 to 2,674 s each on 16 vCPUs (AMD EPYC).", "r²SCAN relaxation of the stack in our DFT code, 10 runs (386 atoms): 155 to 430 s each on 16 vCPUs (Intel Xeon)."]}